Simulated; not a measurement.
{"formula": "K2GeAs2", "space_group": "Ibam", "property": "point defect", "of": {"defect": "As on Ge's site"}, "method": {"name": "r²SCAN+rVV10 supercell at one k-point, searched from several starting structures in PBEsol, corrected for its size, and set against HSE06's band edges", "program": "VASP 6.6.1, with our DFT code for the band edges and the permittivity, and pydefect 0.10.1 for the correction"}, "notes": ["Charges from +1 to −1 were calculated, in a supercell of 50 atoms whose images lie 12.3 Å apart. There, at one mean-value k-point, away from Γ, VASP relaxed eleven defect structures with PBEsol, and then, with r²SCAN+rVV10, the best at each charge that the defect held. A relaxation stops, often at its first step in the second functional, once it is predicted to gain under 4 meV more in the first or 8 meV in the second, and that gain is counted. One that runs out of steps may have up to 50 meV left. The size correction (after Kumagai and Oba) uses a static permittivity of 7.2 to 16.5 by axis.", "Only the nearest neighbours are listed, so longer bonds may be left out."], "caution": "The crystal's structure or ground state is in some doubt; see the notes after the results.", "values": {"host_band_gap_eV": 1.57, "stable_charges": [1, 0, -1], "transition_levels": [{"charges": "+1/0", "above_valence_band_eV": 0.6, "below_conduction_band_eV": 0.98}, {"charges": "0/-1", "above_valence_band_eV": 1.11, "below_conduction_band_eV": 0.46}], "formation_energy_with_fermi_level_at_valence_band_top_eV": {"+1": 0.33, "0": 0.92, "-1": 2.03}, "formation_energy_with_fermi_level_in_mid_gap_eV": 0.92, "growth_for_these_energies": {"favours_the_defect": "most", "chemical_potentials_from_elements_at_0_K_eV": {"As": -0.23, "Ge": -0.15}, "in_equilibrium_with": ["solid K₂As₃ (structure by analogy)"]}, "opposite_growth": {"chemical_potentials_from_elements_at_0_K_eV": {"As": -0.71, "Ge": 0.0}, "in_equilibrium_with": ["elemental Ge", "solid K₅GeAs₃ from OQMD"], "adds_to_formation_energy_eV": 0.62}, "unpaired_electrons": {"+1": 0, "0": 1, "-1": 0}, "capture_of_a_carrier": {"charge_before": 1, "captures": "electron", "zero_phonon_line_eV": 0.98, "relaxation_energy_eV": 0.32, "mean_phonon_energy_meV": 23, "huang_rhys_factor": 14.2, "classical_barrier_to_nonradiative_capture_eV": 0.34, "emission_peak_if_radiative_eV": 0.66, "emission_width_at_300_K_eV": 0.31}}, "structure": {"cell": {"a": 6.957, "b": 13.291, "c": 6.528}, "sites": [["K", "8j", 0.1662, 0.3575, 0], ["Ge", "4a", 0, 0, 0.25], ["As", "8j", 0.1736, 0.1039, 0]], "relaxed_in": "r²SCAN+rVV10", "starting_structure": "a measured one from the Crystallography Open Database"}, "ground_state": {"method": "r²SCAN+rVV10", "program": "our DFT code", "energy_above_hull_meV_per_atom": 0, "magnetic_order": "none"}, "notes_on_the_results": {"notes": ["Aligned by the mean electrostatic potential, HSE06's valence-band top lies 0.23 eV below r²SCAN+rVV10's, and its conduction-band bottom 0.26 eV above r²SCAN+rVV10's, whose gap is 1.09 eV with the supercell's settings. Unless it is said below, a deep level stays put while those edges move, so its depth changes by that edge's shift.", "At a charge of +1, it has 4 As at 2.43 Å, where Ge had 4 As at 2.46 Å. At a charge of 0, with one unpaired electron and 76% of the atoms' spin on five As, it has 4 As at 2.51 Å, where Ge had 4 As at 2.46 Å. At a charge of −1, it has 4 As at 2.62 Å, where Ge had 4 As at 2.46 Å.", "At a charge of +1 the defect can capture an electron from the conduction-band bottom, which frees 0.98 eV. The atoms then move, by 2.0 amu^½ Å in mass-weighted distance, and give 0.32 eV to phonons, so the emission peaks at 0.66 eV. Of that relaxation, 0.11 eV is the correction for the cell's size, mostly for the ions' polarisation beyond it. The motion and its forces are only those within the cell. By the forces that set off that motion, the phonons' mean energy is 23 meV, and so the Huang–Rhys factor is 14. That makes the band 0.20 eV wide at half its height in the cold, and 0.31 eV at 300 K. The two states' parabolas cross 0.34 eV up, which is the classical barrier to capture without light. Any error in HSE06's gap passes into these energies. Stiff modes rule the phonons' mean energy, so the Huang–Rhys factor is a lower bound. In our tests in GaN, this method's emission peaks were 0.15 to 0.9 eV too low.", "The remaining notes are on the crystal's structure and ground state.", "At its size, the gap in r²SCAN+rVV10 is typically 20 to 40% too narrow, by our tests, and can be under half the real one."], "on_the_method": {"known_error": "This sort of defect wasn't checked systematically, but donors' levels deeper than 0.1 eV were 0.4 eV from measured ones on average, and anion vacancies' 0.6 eV; formation energies were 0.5 eV off for Schottky and Frenkel pairs, nearly all in halides, and a like calculation of neutral oxygen vacancies was 0.8 eV off."}}, "run_times": {"this_property": ["Our DFT code, r²SCAN single point, 2 runs (10 atoms): 6 s (32 k-points) and 16 s (128 k-points) on 4 vCPUs (AMD EPYC).", "Our DFT code, r²SCAN single point with band energies, 3 runs (10 atoms, 32 k-points): from 12 s (bands at 17 k-points) to 22 s (bands at 61 k-points) on 4 vCPUs (AMD EPYC), summing to 46 s.", "Our DFT code, HSE06 single point with band energies (10 atoms, 48 k-points, bands at 2 k-points): 22 min on 16 vCPUs (Intel Xeon).", "Our DFT code, r²SCAN single point with band energies (10 atoms, 75 k-points, bands at 4 k-points): 14 s on 4 vCPUs (Intel Xeon).", "Our DFT code, r²SCAN DFPT Γ-point phonons, permittivity and Born charges with their ground state (10 atoms, 75 k-points, further k-points of its own for the field's response): 53 s on 16 vCPUs (Intel Xeon).", "pydefect, finite-size charge corrections, 11 runs: 2 s each on 4 vCPUs (Intel Xeon), summing to 22 s.", "Its runs, timed or not, include those on the perfect crystal, and any on an element, but not those behind its hull of competing phases."]}}